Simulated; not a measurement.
{"formula": "V2Ir9Zn", "space_group": "P4/mmm", "property": "magnetic ground state among collinear orders", "method": {"name": "r²SCAN", "program": "dft", "known_error": "On metals of V to Ni other than oxides and halides in our tests, it told rightly whether a magnet has a net moment or is an antiferromagnet in 82 of 96, made strong magnets' net moments 14% too large on average, and gave moments to 13 of 22 that have no magnetic order. Its competing phases and elements may have used any of our builds. Put on one zero, their energies agreed within 0.13 meV per atom in nine of ten, but about one magnetic run in fifty ended in another state."}, "notes": ["The values leave out spin–orbit coupling."], "values": {"magnetic_order": "none", "kind_of_order_is_decided_in_this_method": true, "net_moment_μB_per_formula_unit": 0.0}, "structure": {"cell": {"a": 3.82, "c": 11.444}, "sites": [["V", "2g", 0, 0, 0.3272], ["Ir", "1c", 0.5, 0.5, 0], ["Ir", "2e", 0, 0.5, 0.5], ["Ir", "2h", 0.5, 0.5, 0.3358], ["Ir", "4i", 0, 0.5, 0.1726], ["Zn", "1a", 0, 0, 0]], "relaxed_in": "r²SCAN", "starting_structure": "a calculated one from the Alexandria database"}, "ground_state": {"method": "r²SCAN", "program": "dft", "energy_above_hull_meV_per_atom": 31}, "notes_on_the_results": {"notes": ["No lower state came from starting with parallel or opposed spins."]}}